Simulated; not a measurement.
{"formula": "Ta2SeS3", "space_group": "P-6m2", "property": "band gap", "method": {"name": "HSE06, without phonons or spin–orbit coupling", "program": "dft", "known_error": "In our tests HSE06 left no gap in two magnets that are measured to have one of about 1 eV or more."}, "notes": ["The calculation keeps the crystal's symmetry, so it could miss a gap that needs orbitals or charges to order, or atoms to pair.", "Spin–orbit coupling, which is left out, can open a gap in a partly filled 4d or 5d shell.", "An atomic sphere holds only a third to three quarters of a 4d or 5d ion's spin.", "The remaining notes are on the crystal's structure and ground state.", "The magnetic orders were compared without spin–orbit coupling, which is strong on Ta, and can change which is lowest."], "caution": "The crystal's structure or ground state is in some doubt; see the notes after the results.", "values": {"band_gap_eV": 0.0, "sizes_of_the_largest_moments_within_atomic_spheres_μB": {"Ta": 0.46}}, "structure": {"cell": {"a": 3.357, "c": 25.005}, "sites": [["Ta", "1a", 0, 0, 0], ["Ta", "1b", 0, 0, 0.5], ["Ta", "2h", "1/3", "2/3", 0.2456], ["Se", "2h", "1/3", "2/3", 0.4321], ["S", "2g", 0, 0, 0.1838], ["S", "2g", 0, 0, 0.3075], ["S", "2h", "1/3", "2/3", 0.0618]], "relaxed_in": "r²SCAN+rVV10", "starting_structure": "a calculated one from the Alexandria database"}, "ground_state": {"method": "r²SCAN+rVV10", "program": "dft", "energy_above_hull_meV_per_atom": 13, "band_gap_eV": 0.0, "band_gap_with_spin_orbit_eV": 0.0, "magnetic_order": "ferromagnetic", "kind_of_order_is_decided_in_this_method": false}, "notes_on_the_results": {"notes": ["Neither spin has a gap at the Fermi level in HSE06.", "The remaining notes are on the crystal's structure and ground state.", "The magnetic order is undecided, since the lowest states are too close to rank with confidence. DFT often gives a metal weak moments that the real one lacks, so this one's may not be real.", "Spin–orbit coupling takes the ground state's density of states at the Fermi level from 0.47 to 0.61 per eV per atom."]}, "run_times": {"this_property": ["HSE06 single point with band energies (12 atoms, 128 k-points, bands at 1 k-point, spin-polarised): 2.0 min on 16 vCPUs (AMD EPYC).", "HSE06 single point with band energies (12 atoms, 128 k-points, bands at 1 k-point, spin-polarised): 68 s on 32 vCPUs (AMD EPYC).", "PBEsol+U single point, 4 runs (12 atoms, 25 k-points, spin-polarised): 7 to 15 s each on 4 vCPUs (AMD EPYC), summing to 46 s.", "PBEsol+U search for the lowest filling of the orbitals (12 atoms, 25 k-points, spin-polarised, light settings): 93 s on 4 vCPUs (AMD EPYC).", "Together these used 77 vCPU-minutes."]}}